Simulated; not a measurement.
{"what": "The passage of one H₂O molecule from the gas through graphene with a four-atom hole (one C and its three neighbours).", "series": ["Gases through graphene with a four-atom hole (one C and its three neighbours) (the gas changes)", "H₂O through openings in graphene (the opening changes)"], "method": "Plane-wave PAW DFT in VASP 6.6.1, with Gaussian smearing of 0.05 eV, and a correction of the energy for the cell's dipole. Structures, and every value that names no other method, are from r²SCAN+rVV10 on a shifted 2×2 k-mesh, at its own lattice constant. Structures, paths and vibrations are on quicker settings (450 eV, coarser grids and softer datasets), and the values under energies are single points at 500 eV. At each minimum and top the next lower total moment was tried too. So was the next higher, if the free guest and the empty sheet have that much, if moments were opposed, or if the gap for turning a spin was under 1.2 eV. Where a low-lying state had two or more unpaired electrons on separate atoms, one start with those opposed was tried as well. The values of HSE06+D3(BJ), rev-vdW-DF2, RPBE+D3(0) are single points at those structures, from r²SCAN+rVV10's lowest spin state and any of another total within 0.4 eV, and not their own minima or saddles. D3 is added by the library dftd3, with no three-body term. Each value under energies includes the change that r²SCAN+rVV10 gave on a shifted 4×4 k-mesh. The periodic cell is neutral, with one guest, and the sheet free-standing, with no substrate or field. Spin is collinear, with no spin–orbit coupling. Energies are static, with no zero-point or thermal terms, except where they say so.", "search": "The learned potential PET-MAD-S 1.6 proposed the structures. It relaxed the gas from 36 random places and turns within the sheet, each at a fixed height and within 2.7 Å of the defect's middle, and from ten above it. From 2 of the lowest of those in which the gas and the sheet stayed whole, it pulled the gas out to both sides, which gave 2 whole ways through. r²SCAN+rVV10 followed the lowest from end to end, by our own optimiser: each image was relaxed across the path, with a spring to its proposed place, and the saddles of any highest humps were then converged with no spring. A saddle's order was tested only in the gas's own vibrations. Minima were relaxed in r²SCAN+rVV10 with every atom free and the cell fixed. No way was tried on which the gas comes out in pieces or changes atoms with the sheet, and reactions weren't searched for, so a lower route or minimum may exist.", "lab_check": "This kind missed four of its five marks against measurements, in r²SCAN+rVV10, one of them only for want of two rates. The barriers out of bilayer silica's cage for Ar, Kr and Xe are 1% under, 11% over and 22% over those that we infer from release temperatures on Ru (Zhong et al., Adv. Funct. Mater. 29, 1806583), so their rise from Ar to Xe is 57% too steep. Ten wells on graphene are 19% deeper in all than values scaled from graphite's, and neon's twice as deep. Three wells' heights are within 4%. Of twelve measured limits on rates through perfect sheets, ten are met, and for two we have no rate. We found no measured barrier for a known vacancy, boundary or hole, so those are unchecked.", "known_errors": "The search can miss a lower path or minimum. Eight random cases were searched again, harder and from another seed: seven gave the same within 2 meV, and one a top 16% higher. In cells 1.8 times as large, three cases on graphene and h-BN had tops and wells within 7%. The other functionals are at the main one's lattice constant, so part of their spread is strain. In graphene and h-BN, RPBE gains about 0.8 eV for each Å by which the sheet's bonds lengthen in all, which can be most of a low barrier, and rev-vdW-DF2 a third of that. On the chalcogenides that turns the relaxations' noise into up to 0.01 eV, or all of helium's well. ", "definitions": "Energies count from the free, relaxed gas and the empty sheet, unless they say otherwise. The path runs from above the sheet to below it. A height is that of the gas's centre of mass over the sheet's middle plane, as that lies about the opening. A well is a minimum in which the gas is whole, and none of its atoms lies within 1.2 times their covalent radii's sum of one of the sheet's. A minimum that fails that test counts as bonded, but for a noble gas's. The energy that is simply called the well's is that of the lowest before the path's first hump, or where the faces are alike, of any deeper one after its last, whose mirror image would come first. One within the opening is any between the first and last humps, and can lie outside the sheet. The contacts are the shortest, and the tightest for the atoms' covalent radii, and needn't be whole shells. An element's widening is the mean move, away from the gas and within the sheet's plane, of its atom that is nearest to the gas and any up to 0.3 Å further. A tilt is the angle of the line from its O to the mean of its H from the upward normal.", "empty_sheet": {"cell": "C68", "lattice_constant_A": 2.456, "faces_are_alike": true, "widest_straight_channel_radius_to_the_nuclei_A": 2.25, "buckling_A": 0.0, "cell_moment_muB": {"r²SCAN+rVV10": 1.0, "HSE06+D3(BJ)": 1.0, "rev-vdW-DF2": 0.01, "RPBE+D3(0)": 0.01}, "about_the_moments": "On the finer k-mesh r²SCAN+rVV10 gives the cell 1.22 μB, so these moments come partly from the coarser one.", "about": "It was relaxed from the lowest form that an earlier search, in our DFT code, had found from starts near the plain cut. One whose atoms have hopped to other sites could be lower.", "largest_move_as_the_opening_relaxed_A": 0.43}, "free_gas": {"bonds_A": ["O–H 0.964", "O–H 0.964"], "moment_muB": 0}, "outcome": "In r²SCAN+rVV10 the cell's moment at the top isn't that of the empty sheet and the free gas, so the top and any rate assume that the spin changes freely on the way.", "energies": {"top_over_the_free_gas_eV": {"r²SCAN+rVV10": 2.77, "HSE06+D3(BJ)": 2.88, "rev-vdW-DF2": 3.06, "RPBE+D3(0)": 3.5}, "well_over_the_free_gas_eV": {"r²SCAN+rVV10": -0.202, "HSE06+D3(BJ)": -0.158, "rev-vdW-DF2": -0.162, "RPBE+D3(0)": -0.165}, "top_over_the_well_eV": {"r²SCAN+rVV10": 2.97, "HSE06+D3(BJ)": 3.03, "rev-vdW-DF2": 3.23, "RPBE+D3(0)": 3.67}}, "the_gas's_vibrations_per_cm": {"about": "Harmonic, with the sheet held still, and negative where imaginary. Those under about 100 are within the noise.", "free": [1612, 3812, 3924], "at_the_top": [213, 401, 431, 477, 514, 1610, 3811, 3935], "along_the_path": -250}, "what_zero_point_energy_would_add_to_the_top_eV": 0.127, "rates": {"about": "Passages a second through one opening, from the gas at 1 bar, by harmonic transition-state theory with no tunnelling: the prefactor times exp(−top/kT). The prefactor has the ideal gas's free energy, and its vibrations and zero-point energy, free and at the top, with the sheet held still and soft or imaginary modes taken as at least 50 cm⁻¹. It counts one saddle, however many alike there are, and assumes that the opening is empty, so it's rough, by a factor of ten or more. A method whose rate would exceed that at which the gas arrives at the channel is left out.", "at_25_C": {"the_gas's_entropy_J_per_mol_K": 189, "log10_of_arrivals_per_s": 8.8, "log10_of_the_prefactor_per_s": 2.9, "log10_of_the_rate_per_s": {"r²SCAN+rVV10": -43.9, "HSE06+D3(BJ)": -45.8, "rev-vdW-DF2": -48.8, "RPBE+D3(0)": -56.2}, "spread_in_decades": 12.3}, "at_400_C": {"the_gas's_entropy_J_per_mol_K": 217, "log10_of_arrivals_per_s": 8.6, "log10_of_the_prefactor_per_s": 3.9, "log10_of_the_rate_per_s": {"r²SCAN+rVV10": -16.8, "HSE06+D3(BJ)": -17.6, "rev-vdW-DF2": -19.0, "RPBE+D3(0)": -22.3}, "spread_in_decades": 5.5}}, "well_before_the_top": {"height_A": 2.62, "from_the_axis_A": 0.11, "tilt_degrees": 139, "own_bonds_A": ["O–H 0.966", "O–H 0.966"], "closest_contacts_A": ["H to C 2.65", "H to C 2.66", "H to C 2.68", "H to C 2.69", "H to C 3.03"], "bader_charge_e": -0.02, "largest_move_of_a_sheet_atom_A": 0.01, "cell_moment_muB": {"HSE06+D3(BJ)": 1.0, "rev-vdW-DF2": 0.0, "RPBE+D3(0)": 0.0}}, "top_of_the_path": {"height_A": 0.0, "from_the_axis_A": 0.03, "tilt_degrees": 90, "own_bonds_A": ["O–H 0.959", "O–H 0.960"], "closest_contacts_A": ["O to C 2.26", "O to C 2.28", "O to C 2.34", "O to C 2.37", "H to C 2.04", "H to C 2.04"], "bader_charge_e": 0.02, "widening_A": {"C": 0.11}, "largest_move_of_a_sheet_atom_A": 0.17, "cell_moment_muB": {"r²SCAN+rVV10": 2.0, "HSE06+D3(BJ)": 2.0, "rev-vdW-DF2": 0.7, "RPBE+D3(0)": 0.91}, "about_the_moments": "On the finer k-mesh r²SCAN+rVV10 gives the cell 1.75 μB, so these moments come partly from the coarser one.", "energy_of_deforming_the_sheet_alone_eV": 0.4}, "path": {"about": "In r²SCAN+rVV10 on the quicker settings and the coarser mesh, with the smearing's entropy. Here energies count from the first image, in which the gas is already near the sheet, at about -0.11 eV from the free gas. The images include the saddles that were climbed. The others are only roughly relaxed, on springs, and can lie a few per cent over those. Of two humps that mirror each other only one was climbed.", "images_height_A": [3.58, 3.05, 2.51, 2.07, 1.67, 1.11, 0.57, 0.0, -0.52, -1.06, -1.61, -2.07, -2.5, -3.05, -3.57], "images_eV": [0.0, -0.06, -0.09, 0.05, 0.45, 1.25, 2.29, 2.9, 2.38, 1.34, 0.52, 0.09, -0.09, -0.06, 0.0], "images_tilt_degrees": [141, 140, 134, 130, 122, 118, 110, 90, 71, 62, 56, 39, 45, 37, 37], "images_cell_moment_muB": [1.0, 1.0, 1.0, 1.0, 1.0, 2.0, 2.0, 2.0, 2.0, 2.0, 1.0, 1.0, 1.0, 1.0, 1.0], "saddles": [{"height_A": 0.0, "eV": 2.9}]}, "structures": {"about": "Cartesian positions in Å, from r²SCAN+rVV10, of the guest and then of 24 of the sheet's atoms about its way.", "cell": [[14.737, 0.0, 0.0], [-7.368, 12.762, 0.0], [0.0, 0.0, 14.0]], "empty": ["C -0.87 2.08 0.00", "C -1.16 3.49 0.00", "C 2.44 -4.19 0.00", "C 1.37 -1.79 0.00", "C 2.45 -2.76 0.00", "C 2.23 -0.29 0.00", "C 3.61 -0.74 0.00", "C 0.87 2.08 0.00", "C 2.08 1.20 0.00", "C 0.00 4.28 0.00", "C 1.16 3.50 0.00", "C 3.71 -2.14 0.00", "C 3.50 2.02 0.00", "C -4.85 -0.02 0.00", "C -3.61 -0.74 0.00", "C -2.44 -4.19 0.00", "C -3.71 -2.14 0.00", "C -2.45 -2.76 0.00", "C -2.24 -0.29 0.00", "C -3.50 2.02 0.00", "C -2.09 1.21 0.00", "C 0.00 -4.04 0.00", "C -1.37 -1.79 0.00", "C 0.00 -2.41 0.00"], "well_before_the_top": ["O -0.05 0.03 2.67", "H 0.03 0.89 2.23", "H -0.79 -0.39 2.22", "C -0.87 2.08 0.00", "C -1.16 3.49 0.00", "C 2.44 -4.19 0.00", "C 1.37 -1.79 0.00", "C 2.44 -2.76 0.00", "C 2.24 -0.29 0.00", "C 3.61 -0.74 0.00", "C 0.87 2.08 0.00", "C 2.09 1.20 0.00", "C 0.00 4.28 0.00", "C 1.16 3.50 0.00", "C 3.71 -2.14 0.00", "C 3.50 2.02 0.00", "C -4.85 -0.02 0.00", "C -3.61 -0.74 0.00", "C -2.44 -4.19 0.00", "C -3.71 -2.14 0.00", "C -2.45 -2.76 0.00", "C -2.24 -0.29 0.00", "C -3.50 2.02 0.00", "C -2.09 1.21 0.00", "C 0.00 -4.04 0.00", "C -1.37 -1.79 0.00", "C 0.00 -2.41 0.00"], "top_of_the_path": ["O -0.07 -0.05 0.00", "H 0.30 0.40 0.77", "H 0.29 0.40 -0.77", "C -1.01 2.13 0.00", "C -1.19 3.52 0.00", "C 2.45 -4.21 0.00", "C 1.36 -1.90 0.00", "C 2.46 -2.78 0.00", "C 2.35 -0.23 0.00", "C 3.66 -0.74 0.00", "C 1.02 2.15 0.00", "C 2.22 1.27 0.00", "C 0.00 4.29 0.00", "C 1.20 3.53 0.00", "C 3.72 -2.15 0.00", "C 3.56 2.05 0.00", "C -4.88 -0.01 0.00", "C -3.66 -0.74 0.00", "C -2.45 -4.22 0.00", "C -3.73 -2.15 0.00", "C -2.47 -2.79 0.00", "C -2.34 -0.25 0.00", "C -3.55 2.04 0.00", "C -2.21 1.25 0.00", "C 0.00 -4.08 0.00", "C -1.38 -1.89 0.00", "C -0.01 -2.51 0.00"]}, "run_times": ["r²SCAN+rVV10 relaxations of the perfect sheet's unit in VASP, at eight lattice constants (2 atoms): 292 s on 8 vCPUs (AMD EPYC).", "r²SCAN+rVV10 relaxation in VASP, with any trials of other spin states, 4 runs (68 to 71 atoms): 4,294 to 19,671 s each on 16 vCPUs (AMD EPYC, Intel Xeon).", "r²SCAN+rVV10 relaxation in VASP, with any trials of other spin states (3 atoms): 185 s on 8 vCPUs (AMD EPYC).", "a search for resting places and paths, by the learned potential PET-MAD-S 1.6 (71 atoms): 684 s on 8 vCPUs (AMD EPYC).", "r²SCAN+rVV10 relaxation of one image across its path, in VASP, 15 runs (71 atoms): 588 to 7,471 s each on 16 vCPUs (AMD EPYC, Intel Xeon).", "r²SCAN+rVV10 search for a saddle in VASP, with the guest's vibrations and any trials of other spin states there (71 atoms): 15,062 s on 16 vCPUs (AMD EPYC).", "single points in VASP, with any trials of other spin states, by r²SCAN+rVV10, rev-vdW-DF2, RPBE+D3(0), 3 runs (68 to 71 atoms): 9,181 to 21,773 s each on 16 vCPUs (AMD EPYC).", "single points in VASP, with any trials of other spin states, by r²SCAN+rVV10, HSE06+D3(BJ), 3 runs (68 to 71 atoms): 7,547 to 12,172 s each on 32 vCPUs (AMD EPYC, Intel Xeon).", "single points in VASP, with any trials of other spin states, by r²SCAN+rVV10 (68 atoms): 12,425 s on 16 vCPUs (AMD EPYC).", "the guest's vibrations by finite differences, in r²SCAN+rVV10, in VASP (3 atoms): 719 s on 8 vCPUs (AMD EPYC).", "single points in VASP, with any trials of other spin states, by r²SCAN+rVV10, rev-vdW-DF2, RPBE+D3(0) (3 atoms): 199 s on 8 vCPUs (AMD EPYC).", "single points in VASP, with any trials of other spin states, by r²SCAN+rVV10, HSE06+D3(BJ) (3 atoms): 181 s on 8 vCPUs (AMD EPYC).", "single points in VASP, with any trials of other spin states, by r²SCAN+rVV10 (3 atoms): 125 s on 8 vCPUs (AMD EPYC)."]}